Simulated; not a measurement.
{"formula": "MnCu4Au", "space_group": "F-43m", "property": "Mössbauer parameters", "of": {"nucleus": "197Au"}, "method": {"name": "r²SCAN", "program": "dft", "known_error": "Those of linear gold(I) were 11 to 38% too small, and those of square-planar gold(III) up to 1.9 mm/s off, most of all where the measured one is near zero. These runs use the DFT code's usual PAW data, as the ground state did."}, "notes": ["The hyperfine field rests on the calculated magnetic order, leaves out its orbital and dipolar parts, which can be as large, and isn't given as a value. It has hardly been tested at this nucleus, and may be several times off.", "Spin–orbit coupling is left out, which can move the gradients at and beside Au. In our tests it moved some heavy elements' by next to nothing, and Bi's in Bi₂Se₃ by over half.", "The gradients are those of the magnetic state, whose order, uneven filling of the orbitals or slight distortion can give a site a gradient or an asymmetry that the structure's symmetry forbids.", "A range runs over a site's atoms, which the magnetic state makes differ.", "The remaining notes are on the crystal's structure and ground state.", "r²SCAN can give a metal moments that are too large, or that the real one lacks, and can choose the wrong order."], "caution": "The crystal's structure or ground state is in some doubt; see the notes after the results.", "values": {"sites": {"Au": {"isomer_shift_mm_per_s": null, "quadrupole_splitting_mm_per_s": {"from": -0.09, "to": 0.26}, "contact_hyperfine_field_T": null}}}, "structure": {"cell": {"a": 6.818}, "sites": [["Mn", "4a", 0, 0, 0], ["Cu", "16e", 0.6251, 0.6251, 0.6251], ["Au", "4c", 0.25, 0.25, 0.25]], "relaxed_in": "r²SCAN", "starting_structure": "a calculated one from the Alexandria database"}, "ground_state": {"method": "r²SCAN", "program": "dft", "energy_above_hull_meV_per_atom": 58, "magnetic_order": "antiferromagnetic"}, "notes_on_the_results": {"notes": ["The parameters are for atoms at rest. Velocities are for the γ ray of 77.3 keV. The splitting has the sign of eQVzz, for the ground level's tabulated quadrupole moment Q of +547 mb (Stone, IAEA, INDC(NDS)-0833, 2021).", "At Au the isomer shift comes out as +1.49 to +1.53 mm/s.", "At Au, a coarser mesh of k-points changes the quadrupole splitting by 0.07 mm/s.", "So its gradient, in 10²¹ V/m², isn't given as a value: Vzz = −0.87 to +2.46 along ⟨100⟩ and η = 0.", "At Au the calculation gives a contact hyperfine field of size 0.0 to 67.5 T.", "By Löwdin's projections in the DFT code, Au's d orbitals hold 9.74 electrons, and dxy + dx²−y² − (dxz + dyz)/2 − dz² is 0.00, with z along the axis of Vzz. These counts move charge from anions to cations, so they compare only between sites with like neighbours, and to about 0.03 electron. A positive imbalance makes Vzz more positive, but uneven p orbitals, which aren't counted, often outweigh it.", "The isomer shift is against a source in Pt, from the density at the nucleus by a straight line that is fitted to the measured shifts of 12 sites. It misses those by nearly a fifth of their range, so the shift isn't given as a value.", "The structure's symmetry would allow no gradient at Au, but the magnetic order, or a distortion too slight to be shown, breaks that symmetry.", "The remaining notes are on the crystal's structure and ground state.", "In its magnetic order, a distortion strains the crystal by up to 0.2% and shifts atoms by up to 0.03 Å, which is averaged out in the structure that is given."]}, "run_times": {"this_property": ["r²SCAN single point with electric field gradients (24 atoms, 588 k-points, spin-polarised): 4.2 min on 16 vCPUs (Intel Xeon).", "r²SCAN single point with electric field gradients on a coarser k-mesh as a check (24 atoms, 300 k-points, spin-polarised): 80 s on 16 vCPUs (Intel Xeon).", "r²SCAN single point (24 atoms, 432 k-points, spin-polarised): 75 s on 16 vCPUs (AMD EPYC).", "Together these used 1.8 vCPU-hours."]}}